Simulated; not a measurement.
{"formula": "YBi(PO4)2", "space_group": "I-4m2", "property": "point defect", "of": {"defect": "interstitial Y"}, "method": {"name": "HSE06 supercell at one k-point, with the atoms held where r²SCAN left them after a search in PBEsol, and corrected for its size", "program": "VASP 6.6.1, with our DFT code for the band gap and the permittivities, and pydefect 0.10.1 for the correction"}, "notes": ["Charges from +3 to −3 were calculated, in a supercell of 72 atoms whose images lie 9.9 Å apart. There, at one mean-value k-point, away from Γ, VASP relaxed 16 defect structures with PBEsol, and then, with r²SCAN, the best at each charge that the defect held. A relaxation stops, often at its first step in the second functional, once it is predicted to gain under 4 meV more in the first or 8 meV in the second, and that gain is counted. One that runs out of steps may have up to 50 meV left. The size correction (after Kumagai and Oba) uses a static permittivity of 13.4 to 16.6 by axis.", "Each charge's spin was chosen at a k-point that splits degenerate levels, and in PBEsol unless another came close there, so a higher one may be the true one. Only its likeliest places were calculated, so a lower one may have been missed. Only the nearest neighbours are listed, so longer bonds may be left out.", "In such a compound of Bi, HSE06's gap may be too wide as well as too narrow, and the levels' depths err with it.", "The remaining notes are on the crystal's structure and ground state.", "With spin–orbit coupling a gap in r²SCAN is usually too narrow, so it needn't be nearer the real one than the gap without."], "caution": "Some of these results are doubtful; see the notes after them.", "structure": {"cell": {"a": 7.015, "c": 6.11}, "sites": [["Y", "2a", 0, 0, 0], ["Bi", "2c", 0, 0.5, 0.25], ["P", "2b", 0, 0, 0.5], ["P", "2d", 0, 0.5, 0.75], ["O", "8i", 0.1696, 0, 0.6606], ["O", "8i", 0.3247, 0, 0.0966]], "relaxed_in": "r²SCAN", "starting_structure": "a calculated one, made by putting other elements into a structure from the Materials Project or the Crystallography Open Database and relaxing it with the learned potential PET-OMat"}, "values": {"host_band_gap_eV": 6.24, "stable_charges": null, "transition_levels": [{"charges": "+3/+2", "above_valence_band_eV": 2.98, "below_conduction_band_eV": 3.26}, {"charges": "+2/+1", "above_valence_band_eV": 3.4, "below_conduction_band_eV": 2.84}, {"charges": "+1/0", "above_valence_band_eV": 4.97, "below_conduction_band_eV": 1.27}, {"charges": "0/-3", "above_valence_band_eV": null, "below_conduction_band_eV": null}]}, "ground_state": {"method": "r²SCAN", "program": "our DFT code", "energy_above_hull_meV_per_atom": 22, "magnetic_order": "none"}, "notes_on_the_results": {"notes": ["VASP then ran HSE06 on seven of the defect's structures and on the perfect cell, with the atoms held. Those are the states that were stable in r²SCAN or might become so, and the hybrid hasn't tested any other charge. The valence-band top is the perfect cell's highest level, moved by r²SCAN's step from its k-point to the true top, and the gap of 6.2 eV is HSE06's by our DFT code. These values leave out spin–orbit coupling, which narrows the ground state's gap by 1.26 eV.", "The study in r²SCAN has these doubts. The closed shell at a charge of −1 came out unstable beside a stable open one, from whose structure it wasn't started. So a lower form or spin of it may have been missed, and its energy and levels aren't settled. The hybrid ran only on its structures, so a level beside a charge of −1 isn't settled here either.", "As the Fermi level rises through the gap, the defect's charge seems to go from +3 to +2, then +1, then 0, then −3. (+3/+2) lies 2.98 eV above the valence-band top and 3.26 eV below the conduction-band bottom. (+2/+1) lies 3.40 eV above the valence-band top and 2.84 eV below the conduction-band bottom. (+1/0) lies 4.97 eV above the valence-band top and 1.27 eV below the conduction-band bottom. (0/−3) isn't settled, and came out 5.54 eV above the valence-band top and 0.71 eV below the conduction-band bottom. It takes more than one electron at once (negative U), and there the charge −1 lies 0.85 eV higher and −2 lies 0.67 eV higher.", "Counting from the valence-band top, the study from r²SCAN's energies, in the same gap, has (+3/+2) at 2.91 eV; (+2/+1) at 3.43 eV; (+1/0) at 4.98 eV; (0/−3) at 5.48 eV. Not all of that study's levels are settled.", "At a charge of +3, it has 6 O at 2.16 to 2.40 Å. At a charge of +2, with one unpaired electron and 67% of the atoms' spin on one Bi, it has 6 O at 2.14 to 2.35 Å, and one Bi atom has moved 1.1 Å away from it. At a charge of +1, it has 6 O at 2.15 to 2.42 Å, and one Bi atom has moved 1.2 Å away from it. At a charge of 0, with one unpaired electron and 59% of the atoms' spin on one Bi, it has 6 O at 2.14 to 2.51 Å, and one Bi atom has moved 1.4 Å away from it. At a charge of −3, it has 6 O at 2.11 to 2.52 Å, and 3 O atoms have moved 0.8 to 1.1 Å off their sites.", "The remaining notes are on the crystal's structure and ground state.", "Without spin–orbit coupling, a wide gap in r²SCAN of an oxide of Bi is typically within about 10% of the measured edge of absorption."], "on_the_method": {"known_error": "This sort of defect wasn't checked systematically, but donors' levels deeper than 0.1 eV were 0.3 eV from measured ones on average, and anion vacancies' 0.5 eV."}}, "run_times": {"this_property": ["Our DFT code, r²SCAN single point (12 atoms, 4×4×4 k-mesh): 8 s on 4 vCPUs (AMD EPYC).", "Our DFT code, HSE06 single point with band energies (12 atoms, 32 k-points, bands at 2 k-points): 12 s on 16 vCPUs (AMD EPYC).", "Our DFT code, r²SCAN single point with band energies (12 atoms, 5×5×5 k-mesh, bands at 4 k-points): 9 s on 4 vCPUs (Intel Xeon).", "Our DFT code, r²SCAN DFPT Γ-point phonons, permittivity and Born charges with their ground state (12 atoms, 4×4×4 k-mesh, further k-points of its own for the field's response): 21 s on 16 vCPUs (AMD EPYC).", "pydefect, finite-size charge corrections, 26 runs: 1 to 3 s each on 4 vCPUs, summing to 48 s.", "Its runs, timed or not, include those on the perfect crystal, and the semilocal search for the defect's structures."]}}